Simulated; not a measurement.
{"step": "CNH* → NH* + C*", "covered_by": "C*, 4 in the cell, or 4.0 a nm²", "face": "Rh(111)", "about": "Part of a network of reactions for the thermal atomic layer deposition of Rh on itself. The slab was cut from the crystal at rev-vdW-DF2's lattice (a = 3.811 Å), and is 6.6 Å thick, with its lowest 50% of atoms held. In rev-vdW-DF2's tests of this slab with Cl, CO and an adatom, a finer k-mesh than the energies' moved an energy of adsorption by up to 0.01 eV (0.6%), a wider cell (where the site was the same) by 0.04 eV (2.1%), and more held layers by 0.06 eV (3.0%), where the percentages are of those energies' mean size. The clean slab has no moment in rev-vdW-DF2, but r²SCAN+rVV10 has a magnetic state that is 3 meV an atom lower, which isn't used.", "method": "Plane-wave PAW DFT in our DFT code. rev-vdW-DF2 made the structures and vibrations, from starts that learned potentials proposed, and r²SCAN+rVV10, optB88-vdW and RPBE are single points on those structures. optB88-vdW is close kin to rev-vdW-DF2, so their agreement shows little. RPBE has no dispersion, so it binds large fragments too weakly, to the slab and to each other. A star marks what is adsorbed. Energies are electronic, with no zero-point energy unless they say so. PET-MAD ran with D3 dispersion. The slab is Rh64, with its lowest 32 atoms held, in a cell of 1.01 nm² by 22.5 Å, with a dipole correction. Its k-mesh is 2×2 shifted for structures and 3×3 shifted for energies, which are extrapolated from a Gaussian smearing of 0.2 eV. Each energy had a search for lower electronic states. rev-vdW-DF2's also tested for a magnet, and the other methods have spin only where it found one. In a bond or a structure the slab's atoms are marked (s) and the layer's (l), and z is from the slab's highest atom under the layer alone. Atoms count as bonded within 1.22 times the sum of their covalent radii plus 0.1 Å, and hollows of different stacking aren't told apart. Wavenumbers are with the slab held still, so by the reduced mass the stretch of a bond to one of its atoms is too low, by up to about half where that atom is much the lighter. The layer is held still too, so the stretch of a heavy atom's bond to one of its light atoms can be several times too low. The layer's copies are spectators, and whatever the equation names is added to them. Every structure has that same count, which stay whole on the slab but are arranged anew, and its energy is taken against the layer alone, as its own search arranged it, which needn't be the lowest way. What is added can squeeze the spectators into the rest of a small cell, which can cost more than on a wide face at this coverage. Only a metal atom that is added, bare or in a complex, may bond to spectators, and not if one of its ligands is their like. Any other bond to one counts as another species, and so as another step. Whether such a layer would form, or last at a process's temperature, isn't tested here. Each reactant and product is at its lowest found, in a cell of its own with the whole layer.", "the_layer_alone_in_rev-vdW-DF2": {"copies_by_their_bonds": {"C to 3 Rh": 4}}, "search": "The learned potential PET-MAD began 18 scans and 40 guesses with the bonds half made, tried tops in 112 further arrangements of the spectators, and refined the lowest. DFT tried 3 of its lowest paths, and a lower one may exist. Moves between sites, of the spectators too, are taken to be faster than the step.", "known_errors": ["Against 15 barriers of small molecules on Ru, Rh, Ir and NiAl, derived from measurements (three are those of functionals that match molecular beams, one of them RPBE), the mean absolute error was 0.41 eV (46% of the mean size) in rev-vdW-DF2, 0.50 (55%) in r²SCAN+rVV10, 0.35 (39%) in optB88-vdW and 0.16 (18%) in RPBE. On average rev-vdW-DF2 put the 7 from the gas 0.56 eV (77%) too low, the 5 splittings on the surface 0.29 eV (31%) too low and the 3 recombinations 0.28 eV (22%) too high. In rev-vdW-DF2, 29 differences between them of over 0.2 eV (0.87 on average) were 58% off, and 86% had the right sign. So rev-vdW-DF2 missed our pass mark (0.2 eV and 25%, with differences under 50% off and 85% right in sign). RPBE met it. Trends between faces are barely tested. No measured case had a halogen, a precursor or a large ligand, or was on Mo or a silicide.", "That check is of clean faces. Among spectators only two values were checked, water's binding among O on Ru and CO's barrier to burning among O on Rh (with 0.44 of a layer, against the measured 0.5), and the mean absolute error was 0.18 eV (20% of the mean size) in rev-vdW-DF2, 0.33 (37%) in r²SCAN+rVV10, 0.18 (21%) in optB88-vdW and 0.27 (30%) in RPBE. These are too few for a pass.", "A lower arrangement may exist. A fragment that is no step's reactant has seldom had such a start.", "Of 161 random states and tops on covered faces, a search twice as long from another seed found one lower by over 0.1 eV for 29 (18%), by 1.12 eV at most, and only a higher one for 25. It found one for 1 of the 2 that had none.", "In 14 random cases with no spin in the narrower cells, VASP's r²SCAN+rVV10 gave the saddles' heights over their two ends within 0.008 eV of this program's on average (1.0% of their mean size), and 0.04 eV at worst."], "outcome": "The top is a saddle that was converged on DFT's forces, with a negative curvature along its mode. DFT relaxations from its two sides gave the structures before and after it. Those could stop at 0.05 eV/Å, so either may be a shelf and no true minimum.", "top_above_the_reactants_eV": {"covered": {"rev-vdW-DF2": 1.92, "r²SCAN+rVV10": 1.88, "optB88-vdW": 2.02, "RPBE": 2.15, "range": "0.27 eV, 14% of their mean size (0.14 eV without RPBE)"}, "clean": {"rev-vdW-DF2": 1.43, "r²SCAN+rVV10": 1.35, "optB88-vdW": 1.55, "RPBE": 1.73}}, "top_above_the_products_eV": {"covered": {"rev-vdW-DF2": 1.57, "r²SCAN+rVV10": 1.66, "optB88-vdW": 1.61, "RPBE": 1.59, "range": "0.09 eV, 6% of their mean size (0.09 eV without RPBE)"}, "clean": {"rev-vdW-DF2": 1.77, "r²SCAN+rVV10": 1.88, "optB88-vdW": 1.81, "RPBE": 1.79}}, "reaction_energy_eV": {"covered": {"rev-vdW-DF2": 0.35, "r²SCAN+rVV10": 0.22, "optB88-vdW": 0.41, "RPBE": 0.56, "range": "0.34 eV, 88% of their mean size (0.19 eV without RPBE)", "signs": "agree"}, "clean": {"rev-vdW-DF2": -0.34, "r²SCAN+rVV10": -0.54, "optB88-vdW": -0.26, "RPBE": -0.06}}, "rise_of_the_top_from_the_clean_face_eV": {"rev-vdW-DF2": 0.77, "r²SCAN+rVV10": 0.86, "optB88-vdW": 0.74, "RPBE": 0.7, "range": "0.16 eV, 21% of their mean size (0.12 eV without RPBE)", "signs": "agree"}, "rates": {"about": "By transition-state theory, at kT/h over the highest in free energy of the top and the two sides, with no tunnelling, diffusion or count of equivalent paths. Where two fragments meet, a constant is per site, and is to be multiplied by both coverages. The adsorbate's atoms vibrate harmonically on a rigid slab, with imaginary modes and those under 50 cm⁻¹ raised to that, which understates the entropy of what is loosely bound. They leave out the layer's own vibrations and the entropy of its arrangements.", "°C": [200, 300, 400], "forward": {"rev-vdW-DF2_zero_point_change_to_the_top_eV": -0.02, "rev-vdW-DF2_prefactor_over_the_top_at_300_°C_per_s": "7.2e+11", "log10_rate_constant_per_s": {"rev-vdW-DF2": [-8.4, -4.9, -2.4], "r²SCAN+rVV10": [-8.0, -4.5, -2.1], "optB88-vdW": [-9.5, -5.8, -3.2], "RPBE": [-10.9, -6.9, -4.1], "range": [2.9, 2.4, 2.0], "range_without_RPBE": [1.5, 1.3, 1.1]}}, "backward": {"rev-vdW-DF2_zero_point_change_to_the_top_eV": -0.04, "rev-vdW-DF2_prefactor_over_the_top_at_300_°C_per_s": "1.2e+13", "log10_rate_constant_per_s": {"rev-vdW-DF2": [-3.3, -0.4, 1.6], "r²SCAN+rVV10": [-4.3, -1.2, 0.9], "optB88-vdW": [-3.8, -0.8, 1.3], "RPBE": [-3.5, -0.6, 1.5], "range": [1.0, 0.8, 0.7], "range_without_RPBE": [1.0, 0.8, 0.7]}}}, "in_rev-vdW-DF2": {"apart": {"CNH*": "C to 3 Rh", "C*": "C to 3 Rh", "NH*": "N to 3 Rh"}, "along_the_path": {"before": {"eV_against_the_top_on_the_structures_mesh": -1.69, "parting_C1–N2_Å": 1.24, "bonded": "C to 3 Rh"}, "top": {"eV_against_the_top_on_the_structures_mesh": 0.0, "parting_C1–N2_Å": 1.83, "bonded": "C to 3 Rh; N to 3 Rh"}, "after": {"eV_against_the_top_on_the_structures_mesh": -0.31, "parting_C1–N2_Å": 2.31, "bonded": "C to 3 Rh; N to 3 Rh"}}, "at_the_top": {"bonds_to_the_slab_Å": {"C1–Rh(s)": [1.88, 1.95, 1.97], "N2–Rh(s)": [2.0, 2.09, 2.09]}, "own_bonds_Å": {"C1–N2": 1.83, "N2–H3": 1.03}, "bader_charge_e": -0.66, "bader_charges_e": {"C1": -0.27, "N2": -0.82, "H3": 0.43}, "work_function_eV": {"the_layer_alone": 5.79, "with_it": 5.45}, "wavenumbers_cm-1": "379i 290 389 419 495 521 666 857 3373", "to_the_nearest_spectators_Å": ["C1–C(l) 3.99", "N2–C(l) 4.03", "N2–C(l) 4.17"], "structure_Å": "C1 0.00 0.00 1.09; N2 0.01 -1.81 1.34; H3 -0.02 -1.88 2.36; Rh(s) 0.00 1.51 -0.02; Rh(s) 1.42 -0.93 0.07; Rh(s) -1.35 -0.92 0.03; Rh(s) -0.04 -3.26 -0.03; C(l) -3.93 0.72 1.17; C(l) 2.70 -4.79 1.00; C(l) -4.07 -2.63 1.07"}}, "run_times": ["a search for a fragment's layers with the learned potential PET-MAD (78 atoms): 1,250 s on 16 vCPUs (AMD EPYC).", "anneals by molecular dynamics, and relaxations with a learned potential, and not DFT (68 atoms): 136 s on one shared H100.", "relaxations with a learned potential, and not DFT (68 atoms): 1 s on one shared H100.", "rev-vdW-DF2 relaxation of a slab in our DFT code, 5 runs (68 atoms): 26 to 57 s each on 16 vCPUs (AMD EPYC, Intel Xeon).", "rev-vdW-DF2 single point on a slab in our DFT code, with a search for lower electronic states, 3 runs (68 to 71 atoms): 28 to 656 s each on 16 vCPUs (AMD EPYC, Intel Xeon).", "a search for a fragment's poses with the learned potential PET-MAD (67 atoms): 132 s on 16 vCPUs (AMD EPYC).", "a search for a step's saddles with the learned potential PET-MAD, 2 runs (67 to 71 atoms): 529 to 668 s each on 16 vCPUs (AMD EPYC).", "a search for a fragment's poses among spectators with the learned potential PET-MAD (71 atoms): 202 s on 16 vCPUs (Intel Xeon).", "rev-vdW-DF2 search for a saddle and its ends in our DFT code, with the learned potential PET-MAD choosing the steps (71 atoms): 910 s on 16 vCPUs (Intel Xeon).", "r²SCAN+rVV10 single point on a slab in our DFT code, with a search for lower electronic states, 2 runs (68 to 71 atoms): 116 to 121 s each on 16 vCPUs (AMD EPYC).", "optB88-vdW single point on a slab in our DFT code, with a search for lower electronic states, 2 runs (68 to 71 atoms): 39 to 49 s each on 16 vCPUs (AMD EPYC).", "RPBE single point on a slab in our DFT code, with a search for lower electronic states, 2 runs (68 to 71 atoms): 29 to 107 s each on 16 vCPUs (AMD EPYC, Intel Xeon).", "rev-vdW-DF2 force constants of an adsorbate by finite differences in our DFT code (71 atoms): 416 s on 16 vCPUs (Intel Xeon)."]}